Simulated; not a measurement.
{"property": "core-level binding energies and their shifts (XPS)", "surface": "bare TiN(100)", "species": "What this step leaves on the surface.", "step": "Dissociative adsorption, on bare TiN(100): H₂ dissociates at a bond to H", "equation": "H₂ → H* + H*", "notation": "A star marks what is bound to the surface.", "molecules": ["H₂, hydrogen"], "series": ["Core levels after a step on several surfaces: H₂ dissociates at a bond to H, changing the surface", "Core levels after a step on bare TiN(100): HY dissociates at a bond to H, changing the molecule HY"], "slab": "The slab was cut from the bulk crystal, with 4 atomic layers. The lowest 2 are held at the bulk's places. Here its cell has 52 Ti, 52 N and 2 H in all, on 1.16 nm², which makes 0.86 of the added species per nm².", "definition": "A binding energy is the energy that takes one electron out of that atom's core shell, with the other electrons relaxed and the nuclei held, as in the main line of an X-ray photoelectron spectrum (XPS). It counts from the Fermi level. For a shift from a gas, the clean face's work function is added. A shift is this line less the other, so that a positive one is a higher binding energy. Its initial-state part is the change in the depth of the shell's Kohn–Sham level without a hole, and its final-state part is the rest, which is negative where the hole is better screened. Satellites, multiplets and vibrations are left out.", "method": "Plane-wave PAW DFT in VASP 6.6.1, in r²SCAN, RPBE and PBEsol, all on that one structure, with a cutoff of 450 eV, real-space projectors, Gaussian smearing of 0.15 eV, a Γ-centred 3×3 mesh, and the Coulomb kernel cut off across the vacuum. The PAW files are Ti_sv, N_GW and H. Each energy is the difference of two self-consistent total energies, with and without the hole (ΔSCF). The hole is spherical and has no spin, and the rest of the core is frozen. The runs have no spin. The electron goes to the Fermi level. Our own classical correction, for a charge and its mirror image with the calculated dipole, takes out the repulsion of the hole's periodic images. Charges are Bader's, from critic2, and count the hole's own. They're only a rough guide to a shift, since a hole makes its atom's basin swell, and the border between two atoms of one element moves easily. So a species' gain of Bader electrons overstates what the hole draws from the slab, most of all where its atom is bonded to the surface. A bond here is a distance within about 0.4 Å of the sum of two covalent radii.", "scale": "The calculation gives only differences, so each functional is made to match one measured line of each element, which no shift depends on: Ti 2p3/2 at 453.8 eV from the Fermi level in titanium (as given by the X-Ray Data Booklet); N 1s at 405.52 eV in NH3 gas (as given by Jana and Herbert, 2023).", "known_errors": "Our lab check was on faces of metals, clean and with atoms or small molecules. r²SCAN missed 19 measured shifts of the substrate's own top atoms by 0.07 eV on average, or 20% of their mean size (RPBE by 0.06 eV and PBEsol by 0.06 eV), and by 0.1 at most, and had the right sign in 15 of the 15 of 0.2 eV or more. It missed 34 binding energies by 0.20 eV on average, or 0.05% (RPBE by 0.26 eV and PBEsol by 0.27 eV), and by 0.7 at most. In a change of those from one species or surface to another it missed by 0.29 eV, or 23% of the changes' mean size. That met our own marks. It had no case like this one, with such a species on this sort of substrate, so these values' errors may be larger. The scale of Ti is set in a metallic crystal, and carries over to other materials less well. On such scales r²SCAN's binding energies of gases were off from measurements by -0.1 to +0.1 eV for Sn, -1.2 to -0.3 eV for Ti, -1.1 to -0.3 eV for Cr, +0.3 to +0.4 eV for Fe and +0.2 to +0.9 eV for Co (at most 0.3%), and no other element was tested. A distance between such a line and another element's has that error too, and shifts between like compounds should be surer. On the molecules by which we chose the PAW files, r²SCAN's shifts differed on average from those of all-electron PySCF, whose whole core relaxes, by 0.09 eV for Ti (3%; 3 molecules; 0.10 eV in the final-state part alone) and 0.04 eV for N (1%; 8 molecules; 0.02 eV in the final-state part alone). In tests on Al, Cu or Ru, a line moved by 0.02 eV on average and 0.07 at most with the holes twice as far apart, at the same coverage (6 holes, in PBEsol); by 0.01 eV on average and 0.02 at most with a finer k-mesh (6 holes, in PBEsol); by 0.04 eV on average and 0.14 at most with a cutoff of 600 eV and exact projectors (6 holes, in r²SCAN). At the top of a tall species the holes' distance moved one by 0.11 eV. No thicker slab of a metal was tested. No shift of a surface species from a free molecule was checked against measurements, and such a one also has the error of the face's vacuum level. The lines are for this coverage, and include the field of the species in the other cells. In three PBEsol tests outside metals, a quarter of the coverage moved a line by 0.14 to 0.37 eV, or 14 to 27% of the species' change to the vacuum level. A line also depends on its structure: bonds 0.02 Å shorter moved one molecule's Hf 4f by 0.22 eV.", "substrate": {"about": "Its own lines are of a hole in a supercell of 128 atoms of the bulk crystal, at the slab's calculated lattice. The scales' crystals have lattices of their own, so even a pure metal's line can differ a little from the one that sets its scale.", "binding_energy_eV": {"Ti 2p3/2": {"r²SCAN": 454.73, "RPBE": 454.75, "PBEsol": 454.76}, "N 1s": {"r²SCAN": 397.22, "RPBE": 397.22, "PBEsol": 397.43}}, "clean_face's_work_function_eV": {"r²SCAN": 2.71, "RPBE": 2.63, "PBEsol": 2.91}, "work_function_with_the_species_in_r²SCAN_eV": 3.68}, "lines": [{"line": "Ti 2p3/2", "atom": "Ti1", "which_is": "surface Ti bonded to H and 5 N", "atoms_like_it_with_itself": 2, "bond_lengths_ang": {"H": [1.74], "N": [2.12, 2.13, 2.13, 2.13, 2.23]}, "height_over_the_clean_face's_outermost_heavy_atom_ang": 0.1, "binding_energy_eV": {"r²SCAN": 455.01, "RPBE": 454.93, "PBEsol": 454.87}, "shifts": [{"from": "the substrate's own line", "eV": {"r²SCAN": 0.28, "RPBE": 0.18, "PBEsol": 0.12}, "initial-state_part_in_r²SCAN_eV": 0.18, "final-state_part_in_r²SCAN_eV": 0.1}], "in_r²SCAN": {"bader_charge_without_and_with_the_hole_e": [1.89, 1.5], "correction_for_the_hole's_images_already_included_eV": 0.0}}], "agreement_of_the_functionals": {"shifts_whose_sign_they_agree_on": 1, "shifts_whose_sign_they_disagree_on": 0, "their_mean_span": "0.16 eV, or 58% of the shifts' mean size"}, "clean_face's_top_atoms'_binding_energies_in_r²SCAN_eV": ["Ti bonded to 5 N, 0.2 Å deep: 454.80", "Ti bonded to 6 N, 2.2 Å deep: 454.55"], "structure": {"about": "In Å, with z along the outward normal. The atoms with lines are numbered, and the rest of the species and the slab's nearest atoms follow.", "cell_ang": [[10.77, 0.0, 0.0], [0.0, 10.77, 0.0], [0.0, 0.0, 19.0]], "atoms": ["Ti1 0.00 0.00 0.00", "H 0.12 -0.07 1.74", "N -2.08 -0.42 -0.11", "N 0.41 -2.08 -0.12", "N -0.41 2.08 -0.11", "N 2.08 0.42 -0.12", "N 0.00 0.00 -2.23", "Ti -1.66 -2.48 -0.23", "Ti 2.48 -1.65 -0.23", "Ti -2.49 1.67 0.00", "Ti 1.66 2.49 -0.23", "Ti 0.40 -2.04 -2.25", "Ti -2.05 -0.38 -2.24", "Ti -0.44 2.04 -2.24", "Ti 2.03 0.41 -2.25", "H -2.60 1.74 1.74"]}, "run_times": ["the ground state of a slab in VASP, in PBEsol and then RPBE and then r²SCAN (106 atoms): 1,634 s on 16 vCPUs (Intel Xeon).", "a core hole of a slab in VASP, in PBEsol and then RPBE and then r²SCAN (106 atoms): 2,243 s on 16 vCPUs (AMD EPYC)."]}